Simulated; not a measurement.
{"formula": "AlPO4", "space_group": "C222_1", "property": "large polarons", "method": {"name": "r²SCAN, by Fröhlich's model and Feynman's solution of it, from the band masses, the Born charges and the vibrations at Γ", "program": "dft", "known_error": "In our tests on six simple semiconductors and halides, the electrons' coupling lay within 20% of the value that follows from measurements in five (listed by Devreese, arXiv:cond-mat/0004497) and was half of it in CuCl (whose measured phonon we took from memory), and holes, edges of d or f bands and compounds of Pb, Bi or Po weren't tested."}, "notes": ["Masses are in electron masses, at the polar phonons' energy from each band edge, and α is the Fröhlich coupling. The model leaves out short-range forces, which can trap a carrier whatever its α.", "The remaining notes are on the crystal's structure and ground state.", "The gap in r²SCAN is typically 20 to 30% too narrow, by our tests."], "caution": "The crystal's structure or ground state is in some doubt; see the notes after the results.", "values": {"electron_frohlich_coupling": 1.87, "electron_polaron_binding_meV": 182, "electron_polaron_mass_m_e": 0.8, "hole_frohlich_coupling": 4.33, "hole_polaron_binding_meV": 439, "hole_polaron_mass_m_e": 11, "mean_longitudinal_polar_phonon_meV": 95}, "structure": {"cell": {"a": 7.096, "b": 7.111, "c": 6.996}, "sites": [["Al", "4a", 0.1974, 0, 0], ["P", "4b", 0, 0.3043, 0.25], ["O", "8c", 0.0541, 0.1828, 0.0784], ["O", "8c", 0.1662, 0.4286, 0.3067]], "relaxed_in": "r²SCAN", "starting_structure": "a calculated one from the Materials Project"}, "ground_state": {"method": "r²SCAN", "program": "dft", "energy_above_hull_meV_per_atom": 8, "magnetic_order": "none"}, "notes_on_the_results": {"notes": ["ε∞ is 2.14 and ε₀ is 3.80, and 1/ε∞ − 1/ε₀, as a mean over directions, is 0.203. The longitudinal polar modes that screen most lie between 58 and 155 meV.", "Electrons, at Γ: the conductivity mass is 0.56, and α uses ⟨√m⟩² = 0.55. Summed over the polar modes, α is 1.87, and with a mean phonon of 95 meV the length √(ħ/2mω) is 8.5 Å. The polaron is bound by 182 meV, and its mass is 0.80.", "Holes, at Γ: the conductivity mass is 3.9, and α uses ⟨√m⟩² = 3.0. Summed over the polar modes, α is 4.33, and with a mean phonon of 95 meV the length √(ħ/2mω) is 3.7 Å. The polaron is bound by 439 meV, and its mass is 11. So heavy a carrier, with so short a length, may really be a small polaron, which this model doesn't describe. The band is no ellipsoid, and by a rough estimate its warping could change the polaron's mass by a tenth to a fifth.", "Each band within 0.12 eV of an edge is calculated out to 0.4 Å⁻¹ from it, and interpolated smoothly between the calculated directions. The conductivity mass is from the carriers' mean squared speed in those bands, by Boltzmann's weights. Their kT is set to two fifths of the phonons' energy, so that a parabolic band's current would be carried at that energy.", "For the coupling and the range of masses, a band is taken as a parabola in each direction, which understates α and the polaron's mass where it flattens further out. Where it doesn't reach the phonons' energy, the parabola is fitted where it comes nearest to that, and is rough. In the coupling, a split-off band counts by its Boltzmann factor at 300 K, or is left out if it's over 0.04 eV away and flat in some direction. A polaron's mass is the conductivity mass times the factor that Feynman's whole solution gives for the ellipsoid that best fits its band.", "The remaining notes are on the crystal's structure and ground state.", "The crystal lies 8 meV per atom above another structure of this formula, a measured one (COD 9010367) in space group P3_121."]}, "run_times": {"this_property": ["r²SCAN DFPT Γ-point phonons, permittivity and Born charges with their ground state (12 atoms, 72 k-points, further k-points of its own for the field's response): 13 s on 16 vCPUs (AMD EPYC).", "r²SCAN single point with band energies (12 atoms, 72 k-points, bands at 56 k-points): 14 s on 4 vCPUs (AMD EPYC).", "Together these used 4.4 vCPU-minutes."]}}